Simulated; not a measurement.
{"formula": "KCd(CO3)F", "space_group": "P-6c2", "property": "Bader charges", "method": {"name": "r²SCAN, with Bader's analysis of the density", "program": "our DFT code", "known_error": "In our tests on over 100 crystals, our DFT code's and VASP's mean charges of an element differed by 0.01 e in the median, and by about 0.3 e at most, in perchlorates, where our DFT code's match a calculation with all the electrons."}, "notes": ["A Bader charge is not an oxidation state: in a salt it's usually smaller, and in an alloy it also counts how the atoms share the space.", "Our own script averages the atoms' charges, and gives any maximum of the density on a bond between two like atoms of a non-metal or metalloid to those atoms.", "The remaining notes are on the crystal's structure and ground state.", "The gap in r²SCAN is typically 20 to 30% too narrow, by our tests."], "caution": "The crystal's structure or ground state is in some doubt; see the notes after the results.", "values": {"mean_charges_e": {"K": 0.89, "Cd": 1.41, "C": 2.34, "O": -1.28, "F": -0.8}, "mean_basin_volumes_Å3": {"K": 19.2, "Cd": 14.7, "C": 3.5, "O": 14.9, "F": 16.8}}, "structure": {"cell": {"a": 5.124, "c": 8.9}, "sites": [["K", "2a", 0, 0, 0], ["Cd", "2d", "1/3", "2/3", 0.25], ["C", "2f", "2/3", "1/3", 0.25], ["O", "6k", 0.3858, 0.1308, 0.25], ["F", "2c", "1/3", "2/3", 0]], "relaxed_in": "r²SCAN", "starting_structure": "a measured one from the Crystallography Open Database"}, "ground_state": {"method": "r²SCAN", "program": "our DFT code", "energy_above_hull_meV_per_atom": 0, "magnetic_order": "none"}, "notes_on_the_results": {"notes": ["The basins leave out 2% of the cell, where the density is under 0.001 electrons per bohr³.", "The remaining notes are on the crystal's structure and ground state.", "Learned potentials relaxed some other structures of this formula and put them higher, and DFT didn't calculate them, so one may still be lower."]}, "run_times": {"this_property": ["Our DFT code, r²SCAN single point with Bader charges (14 atoms, 320 k-points): 21 s on 4 vCPUs (AMD EPYC)."]}}